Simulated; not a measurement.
{"formula": "C4H4O4N2", "space_group": "P2_1/c", "property": "effective masses", "method": {"name": "r²SCAN+rVV10 without spin–orbit coupling or phonons, as the bare bands' conductivity masses, averaged over each edge's carriers at 300 K", "program": "The DFT code and BoltzTraP2 26.3.1"}, "notes": ["A carrier's mass is the harmonic mean over directions.", "The distance to the next band is the least at one k-point, among the states within 0.1 eV of the edge.", "The remaining notes are on the crystal's structure and ground state.", "In a crystal of molecules, the gap in r²SCAN+rVV10 was typically 35 to 45% narrower than by G₀W₀ in our tests."], "caution": "Some of these results are doubtful; see the notes after them.", "values": {"electron_mass_mₑ": 2.8, "electron_masses_by_direction_mₑ": {"at 2° from the normal to the ab plane": 2.3, "at 2° from a": 2.5, "along b": 4.2}, "electron_density_of_states_mass_mₑ": 2.7, "effective_density_of_conduction_states_at_300_K_per_cm3": 1.1e+20, "conduction_bottom_at": "Γ", "distance_to_the_next_conduction_band_eV": 0.0, "hole_mass_mₑ": 6.0, "hole_masses_by_direction_mₑ": {"along a": 2.3, "along b": 29, "normal to the ab plane": 32}, "hole_density_of_states_mass_mₑ": 8.9, "effective_density_of_valence_states_at_300_K_per_cm3": 6.6e+20, "valence_top_at": "Γ", "distance_to_the_next_valence_band_eV": 0.0}, "structure": {"cell": {"a": 3.586, "b": 10.123, "c": 7.745, "beta": 100.23}, "sites": [["C", "4e", 0.0485, 0.0562, 0.0557], ["C", "4e", 0.2857, 0.0441, 0.2096], ["H", "4e", 0.0684, 0.6524, 0.4856], ["H", "4e", 0.4195, 0.5456, 0.7653], ["O", "4e", 0.2448, 0.2338, 0.771], ["O", "4e", 0.3595, 0.6436, 0.0535], ["N", "4e", 0.3939, 0.1592, 0.3155]], "relaxed_in": "r²SCAN+rVV10", "starting_structure": "a measured one from the Crystallography Open Database"}, "ground_state": {"method": "r²SCAN+rVV10", "program": "dft", "energy_above_hull_meV_per_atom": 704, "magnetic_order": "none"}, "notes_on_the_results": {"notes": ["The remaining notes are on the crystal's structure and ground state.", "Its volume ends 10% smaller and its cell's a ends 6% shorter than in the measured structure from which it began. The calculation leaves out thermal and zero-point expansion."], "on_the_method": {"known_error": "We have no test on crystals of molecules or on bands as narrow as its holes', whose masses depend strongly on the functional, and whose real carriers often hop as small polarons."}}, "run_times": {"this_property": ["r²SCAN+rVV10 single point with band energies, 5 runs (28 atoms, 48 k-points): from 9 s (bands at 68 k-points) to 15 s (bands at 320 k-points) on 16 vCPUs (AMD EPYC), summing to 61 s.", "BoltzTraP2, band interpolation and Boltzmann transport (28 atoms, 6 bands, 393 irreducible k-points): 6 s on 4 vCPUs (AMD EPYC).", "Together these used 17 vCPU-minutes."]}}